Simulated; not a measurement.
{"material": "amorphous Ge₃₀S₅₀Te₂₀", "nominal_atomic_percent": {"Ge": 30.0, "S": 50.0, "Te": 20.0}, "how_its_cells_were_made": "A learned potential (a NEP) cooled 6 melts of about 100 atoms (starting temperature 1200 K) at 0.7 K/ps, under 0.3 GPa, and another, PET-MAD, annealed them. VASP, in r²SCAN+rVV10 without spin, then relaxed each glass's atoms and volume at 0 K. The melts were cooled under a load, which was chosen to bring six trial glasses near their measured densities. So fast a quench leaves more disorder than a real glass has, and the composition may really crystallise or unmix.", "cell": "Number 1 of 6. One cell's values scatter about the glass's.", "atoms_in_the_cell": {"Ge": 30, "S": 50, "Te": 20}, "structure": {"method": "A learned potential's quench, last relaxed in r²SCAN+rVV10 by our DFT code.", "cubic_cell_side_angstrom": 14.484, "positions_angstrom": {"Ge": [[0.91, 13.67, 6.27], [4.28, 8.2, 7.93], [3.52, 11.36, 6.76], [0.25, 7.43, 4.52], [8.03, 2.83, 1.16], [4.91, 1.63, 2.91], [6.1, 10.96, 8.91], [12.2, 7.01, 2.26], [2.09, 14.26, 12.46], [13.14, 14.37, 12.32], [4.02, 5.19, 13.07], [7.92, 13.84, 9.46], [0.47, 2.8, 12.21], [13.88, 9.98, 2.15], [11.55, 13.49, 9.42], [0.04, 12.34, 0.47], [4.96, 5.09, 9.51], [7.6, 13.59, 3.24], [3.65, 2.31, 10.87], [11.6, 9.97, 9.46], [9.37, 14.21, 1.67], [12.74, 6.72, 9.31], [0.36, 5.08, 0.56], [6.41, 13.15, 6.45], [2.54, 1.38, 5.32], [1.67, 3.27, 2.72], [9.18, 8.33, 2.67], [8.17, 11.17, 1.13], [11.77, 7.48, 7.2], [1.02, 7.25, 7.5]], "S": [[11.23, 13.46, 11.64], [1.11, 8.85, 3.06], [7.83, 14.38, 5.27], [3.8, 0.05, 11.07], [13.1, 14.01, 0.04], [9.68, 12.98, 8.33], [7.66, 11.37, 3.32], [4.57, 2.95, 8.93], [13.41, 8.73, 10.01], [4.69, 1.95, 5.11], [13.4, 6.81, 0.4], [4.76, 3.02, 12.61], [5.56, 14.07, 2.35], [13.34, 5.85, 3.85], [8.29, 0.89, 0.09], [13.21, 14.22, 6.33], [1.51, 1.54, 13.68], [1.26, 3.16, 4.9], [2.22, 8.54, 8.82], [14.2, 3.2, 1.57], [10.07, 12.31, 0.76], [0.07, 5.59, 8.63], [3.62, 6.07, 10.9], [13.96, 10.2, 14.42], [13.83, 8.47, 6.39], [14.15, 12.11, 2.68], [1.96, 6.53, 5.6], [1.52, 2.78, 10.29], [0.57, 4.94, 12.82], [4.48, 12.82, 5.37], [4.01, 11.72, 8.88], [2.88, 1.54, 1.98], [12.84, 2.08, 11.93], [7.24, 11.16, 7.02], [7.11, 12.02, 10.59], [0.37, 13.45, 11.26], [4.66, 6.07, 7.42], [10.99, 0.96, 2.5], [5.92, 3.37, 1.9], [5.97, 8.76, 9.29], [10.55, 9.26, 7.55], [1.65, 14.15, 4.21], [2.13, 0.69, 7.41], [4.24, 9.36, 6.02], [6.23, 0.03, 8.18], [8.57, 9.09, 0.57], [1.28, 11.51, 6.74], [12.02, 9.14, 3.0], [10.17, 6.36, 1.82], [12.83, 11.74, 8.91]], "Te": [[6.71, 7.35, 3.43], [4.72, 9.02, 2.31], [9.69, 9.69, 11.24], [8.38, 4.23, 13.51], [7.47, 5.32, 10.24], [9.47, 2.71, 3.37], [3.99, 8.52, 14.28], [11.14, 5.59, 11.0], [12.92, 0.96, 8.39], [8.33, 1.4, 10.97], [11.03, 7.79, 12.63], [5.83, 9.89, 12.69], [8.43, 3.21, 8.8], [7.03, 4.72, 4.57], [2.53, 5.56, 1.93], [2.56, 12.6, 14.39], [10.66, 5.89, 5.53], [8.13, 6.0, 6.73], [6.53, 6.25, 13.74], [6.18, 12.11, 14.18]]}}, "density": {"method": "The volume that VASP's r²SCAN+rVV10 gave after the learned potential's quench.", "known_error": "It was about 4% under the measured density in 32 chalcogenide glasses and films.", "g_per_cm3": 3.46}, "thermal_conductivity": {"method": "Calculated by the harmonic theory of Allen and Feldman, in r²SCAN+rVV10 without spin, by our plane-wave PAW DFT code. That relaxed the cell's atoms again at its volume, to 0.003 eV/Å, and found its force constants by perturbation theory, at 300 eV and Γ. They were interpolated to 4×4×4 wavevectors. The long-ranged forces of the Born charges are left out in this cell, where the filled and empty levels at that k-point, which may be a defect's, lie within 0.5 eV, and the levels there are smeared by 0.05 eV. A mode's diffusivity sums its couplings to the others by the heat flux, and we gave that sum's delta function a Gaussian's standard deviation of 0.52 meV, which is four spacings of the lower half of the modes. The modes have Bose–Einstein statistics, and the structure is frozen at every temperature. Anharmonicity, the long free paths of sound waves, any electrons' heat and a film's interfaces are left out.", "known_error": "It usually reads low, and it failed its check on changes. For about 35 chalcogenide glasses and films at room temperature, it gave a median of about 0.75 of the measured value, and 0.6 to 1.15 for eight in ten. Most bulk selenides read about 0.7, as did Ge₂Sb₂Te₅, the best-measured film, while one laboratory's films and two Te-rich glasses mostly read high. It followed the changes among bulk Ge–Ga–Se glasses, but among like tellurides it did worse than assuming none. Other temperatures are unchecked, and many such glasses soften or crystallise below 600 K.", "at_300_k_w_per_m_k": 0.149, "along_x_y_and_z_at_300_k_w_per_m_k": [0.133, 0.182, 0.132], "by_temperature_w_per_m_k": {"100 K": 0.126, "150 K": 0.138, "200 K": 0.144, "250 K": 0.147, "300 K": 0.149, "400 K": 0.151, "500 K": 0.153, "600 K": 0.153}}, "run_times": ["r²SCAN+rVV10 relaxation, perturbation theory and Allen–Feldman sums in our DFT code (100 atoms): 1,374 s on 16 vCPUs (Intel Xeon)."]}